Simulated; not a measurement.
{"formula": "Zr5VSb2", "space_group": "I4/mcm", "property": "magnetic ordering temperature, exchange couplings and magnons", "method": {"name": "r²SCAN linear response, with a classical Monte Carlo", "program": "The DFT code and UppASD 6.0.2"}, "notes": ["The spins are turned slightly, with all the electrons free to relax, and the energy is mapped on E = −Σ J e·e over pairs of unit vectors, so a positive J favours parallel spins.", "The response is on a k-mesh of 360 points, with 172 empty bands and a smearing of 0.1 eV.", "The Curie–Weiss temperature is much rougher than an ordering temperature, and can have the wrong sign where couplings compete.", "A coupling's neighbours are the number of such pairs that an atom of its first site has, on average.", "The values leave out spin–orbit coupling."], "caution": "Some of these results are doubtful; see the notes after them.", "values": {"neel_temperature_K": 86, "mean_field_temperature_K": 257, "curie_weiss_temperature_K": -168, "model_keeps_the_order": true, "magnon_bandwidth_meV": 141, "mean_spins_within_spheres_μB": {"V": 1.04}, "chief_couplings": [{"pair": "V–V", "distance_Å": 2.79, "neighbours": 2, "spins": "opposed", "J_meV": -30.1}, {"pair": "V–V", "distance_Å": 5.58, "neighbours": 2, "spins": "parallel", "J_meV": 1.6}, {"pair": "V–V", "distance_Å": 8.37, "neighbours": 8, "spins": "parallel", "J_meV": 1.0}, {"pair": "V–V", "distance_Å": 8.37, "neighbours": 2, "spins": "opposed", "J_meV": 0.6}, {"pair": "V–V", "distance_Å": 9.67, "neighbours": 8, "spins": "opposed", "J_meV": 0.8}]}, "structure": {"cell": {"a": 11.167, "c": 5.581}, "sites": [["Zr", "4b", 0, 0.5, 0.25], ["Zr", "16k", 0.0752, 0.2071, 0], ["V", "4a", 0, 0, 0.25], ["Sb", "8h", 0.1621, 0.6621, 0]], "relaxed_in": "r²SCAN", "starting_structure": "a calculated one, made by putting other elements into a structure from the Materials Project or the Crystallography Open Database and relaxing it with the learned potential PET-OMat"}, "ground_state": {"method": "r²SCAN", "program": "dft", "energy_above_hull_meV_per_atom": 6, "magnetic_order": "antiferromagnetic"}, "notes_on_the_results": {"notes": ["With all its spins parallel, the crystal lies 8.3 meV per spin above this order in r²SCAN, which is far less than in the model. So its spins don't follow the model, and none of these values can be relied on.", "In this calculation it is a metal.", "All of one atom's couplings add up to: V +66.4 meV. In such a sum each counts as positive where it favours this order. The model fades them out between 7 and 14 Å, and each sum is of the faded ones, though the chief couplings are given whole. In the model, parallel spins lie 55 meV per spin above this order, with the structure held.", "In the model this order is stable against every small turn, so no spiral, canting or other order lies lower.", "Moments this small change their size as they turn, which the model leaves out, so the temperatures may be wrong by a factor of two or more. In a ferrimagnet the Curie–Weiss temperature describes only the susceptibility far above the transition, and says little about the transition itself.", "The magnons are from linear spin-wave theory without anisotropy, and no stiffness is given for the long waves, since it would rest on the net moment, and these spins don't add up to the crystal's. The higher magnons would be broadened by the electrons' spin flips. The model holds these small moments at a fixed size, so its magnons may be far off.", "The remaining notes are on the crystal's structure and ground state.", "DFT often gives a metal weak moments that the real one lacks, so this one's may not be real."]}, "run_times": {"this_property": ["r²SCAN single point (16 atoms, 45 k-points, spin-polarised, light settings): 32 s on 4 vCPUs (AMD EPYC).", "r²SCAN single point with exchange couplings (16 atoms, 360 k-points, spin-polarised): 23 min on 16 vCPUs (AMD EPYC).", "UppASD, classical Heisenberg Monte Carlo temperature scan with the model's ground state and spin waves (2 spins and 74 couplings per cell, supercells of some thousands of spins): 43 s on 16 vCPUs (AMD EPYC).", "Together these used 6.3 vCPU-hours."]}}